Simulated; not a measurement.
{"formula": "RaPuBr6", "space_group": "R-3", "property": "refractive index and optical absorption", "method": {"name": "r²SCAN+rVV10 by independent particles, moved to HSE06's gap, without excitons, local fields, phonons or spin–orbit coupling", "program": "dft", "known_error": "We have no test on magnets, and in our tests on 54 other crystals with direct gaps over 1.2 eV, it missed the refractive index measured below the gap by 3% on average."}, "notes": ["In a magnet one shift for all transitions is crude, and those within an ion's own shell, which colour many such crystals, are missing. With Pu, spin–orbit coupling could lower the edge by anything from almost nothing to about 1.2 eV, and no value from this spectrum is corrected for that. If p, d or f levels of Pu form a band edge, spin–orbit coupling mixes them, which can brighten a weak or forbidden transition, though not one that parity forbids. r²SCAN+rVV10 misplaces the f levels of Pu, so the transitions from or to them are unreliable.", "Spin–orbit coupling, which is left out, splits a partly filled f shell, and may change the gap and this spectrum markedly.", "The onsets share the error of HSE06's gap. We have no test on such magnets, and in our tests on four magnetic dioxides of actinides HSE06 missed the measured gap by 0.3 eV on average.", "The remaining notes are on the crystal's structure and ground state.", "Nearly all the compounds of Ra from which the hull is built are copies of like elements' compounds, so a missing competing phase is likelier than usual.", "A partly filled 5f shell has several states in r²SCAN, and a calculation can end in one that is up to 0.1 eV per atom above the lowest, with another gap and another ranking of the magnetic orders.", "r²SCAN puts the filled 5f levels of plutonium too high and the empty ones too low, so the real gap may be much wider than r²SCAN's, as it was by 1.5 to 2 eV in our tests of three dioxides.", "r²SCAN+rVV10 can choose the wrong magnetic order, or give one to a crystal that really has none."], "caution": "Some of these results are doubtful; see the notes after them.", "structure": {"cell": {"a": 7.153, "c": 20.48}, "sites": [["Ra", "3a", 0, 0, 0], ["Pu", "3b", 0, 0, 0.5], ["Br", "18f", -0.0042, 0.3888, 0.0878]], "relaxed_in": "r²SCAN+rVV10", "starting_structure": "a guess, made by putting other elements into another crystal's structure, with its cell estimated from like compounds, by learned potentials and a fit to DFT's volumes"}, "values": {"refractive_index_at_long_wavelengths": 1.93, "electronic_permittivity": 3.72, "refractive_index_at_589_nm": 2.15, "refractive_index_at_589_nm_by_polarisation": {"across c": 2.1, "along c": 2.26}, "birefringence_at_long_wavelengths": 0.028, "birefringence_at_589_nm": 0.16, "abbe_number": null, "onset_of_direct_absorption_at_1_per_μm_eV": 2.1, "onset_above_band_gap_eV": 0.0, "onset_of_direct_absorption_at_10_per_μm_eV": 2.65, "direct_absorption_at_589_nm_per_μm": 1.2, "efficiency_of_an_ideal_solar_cell_0.5_μm_thick_by_direct_absorption_percent": 19.3}, "ground_state": {"method": "r²SCAN+rVV10", "program": "dft", "energy_above_hull_meV_per_atom": 52, "magnetic_order": "ferromagnetic", "kind_of_order_is_decided_in_this_method": false}, "notes_on_the_results": {"notes": ["Every transition is moved up by 1.01 eV, which makes the least direct gap 2.10 eV, as in HSE06. That is also its band gap.", "The transition across r²SCAN+rVV10's least direct gap, at Γ, is forbidden or nearly so: its Kane energy 2|p|²/m is under 0.01 eV. No transition at that point up to 3.0 eV higher has a mean Kane energy of 1 eV.", "The polarisations' onsets lie close together: their spread, from where one reaches 1 per μm to where all do, is 0.03 eV.", "Up to 9 eV, the mean ε₂, smoothed by 0.1 eV, has 5 peaks, of which the lowest in energy and the most prominent are 1.6 at 2.8 eV, 2.0 at 4.9 eV, 3.1 at 6.0 eV and 3.6 at 7.3 eV.", "Light of 589 nm lies above the direct gap, so the index there is the real part of a complex one, which we haven't tested and which can change fast with the wavelength. The mean index rises by 0.1791 from 656 to 486 nm, for an Abbe number of 6.4, which doesn't count, since the crystal absorbs at or near those wavelengths.", "Sunlight (AM1.5G) offers 12.6 mA/cm² above the band gap of 2.10 eV, of which a film 500 nm thick on a mirror, with no reflection at its front, absorbs 11.7. With only the radiative loss of a perfect absorber with that gap, a film's efficiency would be 19.3%.", "The remaining notes are on the crystal's structure and ground state.", "The ground state's moments on plutonium are the spins alone, without the orbital moments that spin–orbit coupling brings. The real moments on plutonium, and their order, may be quite different, or they may vanish.", "The magnetic order is undecided, since the lowest states are too close to rank with confidence. The spins lie 7.2 Å or more apart and hardly couple, so they would be paramagnetic at all but the lowest temperatures.", "The gap depends on the order: in r²SCAN+rVV10 and on the same k-points, another state, with opposed spins and no net moment, has a gap that is 0.06 eV wider."]}, "run_times": {"this_property": ["HSE06 single point with band energies, 2 runs (8 atoms, 25 k-points, bands at 3 k-points, spin-polarised): 5.2 to 6.2 min each on 16 vCPUs.", "PBEsol+U single point, 2 runs (8 atoms, 2×2×2 k-mesh, spin-polarised): 18 to 24 s each on 4 vCPUs (Intel Xeon).", "PBEsol+U search for the lowest filling of the orbitals (8 atoms, 2×2×2 k-mesh, spin-polarised, light settings): 2.9 min on 4 vCPUs (Intel Xeon).", "r²SCAN+rVV10 single point with independent-particle optics, 2 runs (8 atoms, 200 k-points, spin-polarised): 61 s (1 k-point for the optics, 32 empty bands) and 4.6 min (69 empty bands, k·p interpolation between the k-points) on 16 vCPUs (Intel Xeon).", "Together these used 4.8 vCPU-hours."]}}